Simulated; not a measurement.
{"formula": "Y2NpO6", "space_group": "P4_2/mnm", "property": "electric field gradients and quadrupole couplings", "method": {"name": "r²SCAN+U (U = 1 eV on Np)", "program": "dft", "known_error": "In our tests on 74 crystals, none a known magnet or with a U, 83 quadrupole couplings lay typically 10% from the measured ones, but small ones can be far off, and in four salts with nearly degenerate d orbitals Fe's Mössbauer splittings were mostly 1.6 to 3 times too large."}, "notes": ["The gradients are for atoms at rest. Vzz is the tensor's principal value of largest size. A coupling is the size of eQVzz/h, for the isotope's tabulated quadrupole moment Q (Stone, IAEA, INDC(NDS)-0833, 2021). A site's number counts its element's sites in the structure's order.", "Spin–orbit coupling is left out, which can move the gradients at and beside Np. In our tests it moved some heavy elements' by next to nothing, and Bi's in Bi₂Se₃ by over half.", "The gradients are those of the magnetic state, whose order, uneven filling of the orbitals or slight distortion can give a site a gradient or an asymmetry that the structure's symmetry forbids. Where it makes a site's atoms differ, the largest is given. An NQR line leaves out the hyperfine field of that order, which would split it.", "The remaining notes are on the crystal's structure and ground state.", "The ground state's moments on neptunium are the spins alone, without the orbital moments that spin–orbit coupling brings. The real moments on neptunium, and their order, may be quite different, or they may vanish.", "With spin–orbit coupling a gap in r²SCAN+U is usually too narrow, so it needn't be nearer the real one than the gap without.", "r²SCAN+U can choose the wrong magnetic order, or give one to a crystal that really has none."], "caution": "Some of these results are doubtful; see the notes after them.", "structure": {"cell": {"a": 5.046, "c": 10.356}, "sites": [["Y", "4e", 0, 0, 0.3339], ["Np", "2a", 0, 0, 0], ["O", "4f", 0.2908, 0.2908, 0], ["O", "8j", 0.3148, 0.3148, 0.3455]], "relaxed_in": "r²SCAN+U (U = 1 eV on Np)", "starting_structure": "a calculated one from the Alexandria database"}, "values": {"sites": {"Y": {"Vzz_1e21_V_per_m2": 6.76, "asymmetry": 0.42}, "Np": {"Vzz_1e21_V_per_m2": null}, "O1": {"Vzz_1e21_V_per_m2": 3.43, "asymmetry": 0.24, "Vzz_axis": "at right angles to c (towards a neighbouring Np)", "isotope": "17O", "quadrupole_coupling_size_MHz": 2.12, "highest_NQR_line_MHz": 0.63}, "O2": {"Vzz_1e21_V_per_m2": 2.83, "asymmetry": 0.09, "Vzz_axis": "towards a neighbouring Np", "isotope": "17O", "quadrupole_coupling_size_MHz": 1.75, "highest_NQR_line_MHz": 0.524}}}, "ground_state": {"method": "r²SCAN+U", "program": "dft", "energy_above_hull_meV_per_atom": 6, "magnetic_order": "antiferromagnetic", "kind_of_order_is_decided_in_this_method": false}, "notes_on_the_results": {"notes": ["In 10²¹ V/m², Vzz comes out as +48.2 (asymmetry 0.82) at Np. That isn't given as a value, since the f shell may be partly filled, and this calculation can't be relied on for which of its orbitals are filled.", "By Löwdin's projections, O1's p orbital along the axis of Vzz holds 1.53 electrons, and the two across it 1.66 each on average; O2's p orbital along the axis of Vzz holds 1.54 electrons, and the two across it 1.65 each on average. These counts move charge from anions to cations, so they compare only between sites with like neighbours, and to about 0.03 electron. In our tests an imbalance of under 0.2 electron followed the gradient poorly.", "Where the asymmetry is near 1, Vzz's sign and axis say little.", "The remaining notes are on the crystal's structure and ground state.", "The magnetic order is undecided, since the lowest states are too close to rank with confidence.", "The gap depends on the order: in r²SCAN+U and on the same k-points, another state, with a net moment of 1.0 μB per formula unit, has a gap that is 0.09 eV narrower.", "The electrons with a U may settle in several states, and this is the lowest that a search found in this cell.", "The ground state's band edges weren't searched for again with spin–orbit coupling, so its gap with that may be too wide."]}, "run_times": {"this_property": ["r²SCAN+U single point with electric field gradients (36 atoms, 72 k-points, spin-polarised): 3.1 min on 16 vCPUs (Intel Xeon).", "r²SCAN+U single point (36 atoms, 72 k-points, spin-polarised): 3.0 min on 16 vCPUs (Intel Xeon).", "Together these used 97 vCPU-minutes."]}}